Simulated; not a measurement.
{"formula": "LaN", "space_group": "Fm-3m", "property": "vacancy", "of": {"defect": "N vacancy", "charge": 0}, "method": {"name": "r²SCAN supercell, relaxed in a fixed cell", "program": "dft", "known_error": "In 25 pure metals the vacancy's energy was 0.3 eV from the measured one on average and up to 1.1 eV off, and five vacancies other than O's in compounds with a gap were 0.2 to 1.1 eV too low; no alloy or metallic compound was checked, and of magnetic compounds only two oxides, whose O vacancies were 0.3 and 0.9 eV too high."}, "notes": ["Only the neutral defect was calculated, though in a crystal with a gap a charged one may cost less.", "The remaining notes are on the crystal's structure and ground state.", "A real form can lie above another if it is made at high pressure or temperature. DFT can also misrank two forms, as r²SCAN puts rutile above anatase, and hcp Co above bcc."], "caution": "Some of these results are doubtful; see the notes after them.", "values": {"formation_energy_with_its_atom_put_in_its_element_eV": null, "element_as": null, "change_of_net_moment_muB": null}, "structure": {"cell": {"a": 5.305}, "sites": [["La", "4a", 0, 0, 0], ["N", "4b", 0.5, 0.5, 0.5]], "relaxed_in": "r²SCAN", "starting_structure": "a measured one from the Crystallography Open Database"}, "ground_state": {"method": "r²SCAN", "program": "dft", "energy_above_hull_meV_per_atom": 12, "magnetic_order": "none"}, "notes_on_the_results": {"notes": ["Another defect let the crystal relax to a form that is 10 meV per atom lower, so the crystal is unstable at 0 K, and these numbers are for the undistorted form.", "Its energy isn't settled. The electrons or holes that it frees crowd the bands of so small a supercell, which can make its energy far too high. In a supercell of 64 atoms that repeats every 10.6 Å, the calculation gave 1.45 eV for the vacancy, against N₂ molecules. That is after 1.01 eV was taken off, by an estimate, for electrons or holes that crowd the bands. A lone vacancy's energy in this crystal may be very different, so nothing here counts as a value. A learned potential (PET-OMat) finds the crystal itself ready to distort, which may be its own error, so DFT started from the undistorted crystal. Other minima weren't looked for, and one may be lower.", "The remaining notes are on the crystal's structure and ground state.", "The crystal lies 12 meV per atom above another structure of this formula, one from our own calculations in space group I4mm.", "In r²SCAN, a gap as narrow as this crystal's is often half the real one, or less."]}, "run_times": {"this_property": ["The learned potential PET-OMat, relaxations of a supercell with a vacancy (63 atoms, 1 defect position): 20 s on 16 vCPUs (AMD EPYC).", "r²SCAN relaxation in a fixed cell, 3 runs (3×3×3 k-mesh): from 16 s (63 atoms, 6 steps) to 27 s (63 atoms, spin-polarised, 4 steps) on 16 vCPUs, summing to 67 s.", "r²SCAN single point, 3 runs (63 atoms): from 14 s (32 k-points) to 21 s (3×3×3 k-mesh, spin-polarised) on 16 vCPUs (AMD EPYC), summing to 53 s.", "r²SCAN single point (2 atoms, 864 k-points): 6 s on 4 vCPUs (Intel Xeon).", "Together these used 38 vCPU-minutes.", "Its runs, timed or not, include those on the perfect crystal, but not any shared ones behind its element's energy."]}}